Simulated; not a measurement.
{"formula": "Li2CoI4", "space_group": "I-42m", "property": "electric field gradients and quadrupole couplings", "method": {"name": "r²SCAN+U+rVV10 (U = 2.3 eV on Co)", "program": "dft", "known_error": "In our tests on 74 crystals, none a known magnet or with a U, 83 quadrupole couplings lay typically 10% from the measured ones, but small ones can be far off, and in four salts with nearly degenerate d orbitals Fe's Mössbauer splittings were mostly 1.6 to 3 times too large."}, "notes": ["The gradients are for atoms at rest. Vzz is the tensor's principal value of largest size. A coupling is the size of eQVzz/h, for the isotope's tabulated quadrupole moment Q (Stone, IAEA, INDC(NDS)-0833, 2021).", "Spin–orbit coupling is left out, which can move the gradients at and beside I. In our tests it moved some heavy elements' by next to nothing, and Bi's in Bi₂Se₃ by over half.", "The gradients are those of the magnetic state, whose order, uneven filling of the orbitals or slight distortion can give a site a gradient or an asymmetry that the structure's symmetry forbids. Where it makes a site's atoms differ, the largest is given. An NQR line leaves out the hyperfine field of that order, which would split it.", "The remaining notes are on the crystal's structure and ground state.", "In our tests on five chlorides and bromides, the gap in r²SCAN with a U was up to 1.5 eV too narrow.", "With spin–orbit coupling a gap in r²SCAN+U+rVV10 is usually too narrow, so it needn't be nearer the real one than the gap without.", "r²SCAN+U+rVV10 can choose the wrong magnetic order, or give one to a crystal that really has none."], "caution": "The crystal's structure or ground state is in some doubt; see the notes after the results.", "structure": {"cell": {"a": 6.324, "c": 11.989}, "sites": [["Li", "4d", 0, 0.5, 0.25], ["Co", "2a", 0, 0, 0], ["I", "8i", 0.2466, 0.2466, 0.1179]], "relaxed_in": "r²SCAN+U+rVV10 (U = 2.3 eV on Co)", "starting_structure": "a calculated one, made by putting other elements into a structure from the Materials Project or the Crystallography Open Database and relaxing it with the learned potential PET-OMat"}, "values": {"sites": {"Li": {"Vzz_1e21_V_per_m2": 0.0}, "Co": {"Vzz_1e21_V_per_m2": 0.77, "asymmetry": 0.0, "isotope": "59Co", "quadrupole_coupling_size_MHz": 7.77, "highest_NQR_line_MHz": 1.67}, "I": {"Vzz_1e21_V_per_m2": 24.8, "asymmetry": 0.48, "Vzz_axis": "towards a neighbouring Co", "isotope": "127I", "quadrupole_coupling_size_MHz": 413, "highest_NQR_line_MHz": 119}}}, "ground_state": {"method": "r²SCAN+U+rVV10", "program": "dft", "energy_above_hull_meV_per_atom": 12, "magnetic_order": "antiferromagnetic"}, "notes_on_the_results": {"notes": ["By Löwdin's projections, I's p orbital along the axis of Vzz holds 1.75 electrons, and the two across it 1.91 each on average. These counts move charge from anions to cations, so they compare only between sites with like neighbours, and to about 0.03 electron. In our tests an imbalance of under 0.2 electron followed the gradient poorly.", "At Li, Vzz is under 0.005 in size, and is counted as zero.", "The remaining notes are on the crystal's structure and ground state.", "The electrons with a U may settle in several states, and this is the lowest that a search found in this cell."]}, "run_times": {"this_property": ["r²SCAN+U+rVV10 single point with electric field gradients (14 atoms, 108 k-points, spin-polarised): 77 s on 16 vCPUs (Intel Xeon).", "r²SCAN+U+rVV10 single point (14 atoms, 108 k-points, spin-polarised): 37 s on 16 vCPUs (AMD EPYC).", "Together these used 30 vCPU-minutes."]}}